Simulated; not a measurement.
{"formula": "FrLi2At3", "space_group": "Cmcm", "property": "electric field gradients and quadrupole couplings", "method": {"name": "r²SCAN+rVV10", "program": "dft", "known_error": "In our tests on 74 crystals, 83 quadrupole couplings of various elements lay typically 10% from the measured ones, and within 25% four times in five, though small ones can be far off."}, "notes": ["The gradients are for atoms at rest. Vzz is the tensor's principal value of largest size. A coupling is the size of eQVzz/h, for the isotope's tabulated quadrupole moment Q (Stone, IAEA, INDC(NDS)-0833, 2021). A site's number counts its element's sites in the structure's order.", "Spin–orbit coupling is left out, which can move the gradients at and beside At. In our tests it moved some heavy elements' by next to nothing, and Bi's in Bi₂Se₃ by over half.", "We haven't compared a gradient at Fr, At1 and At2 with measurement, so the known error doesn't cover it.", "The remaining notes are on the crystal's structure and ground state.", "Nearly all the compounds of At and Fr from which the hull is built are copies of like elements' compounds, so a missing competing phase is likelier than usual.", "Spin–orbit coupling, left out unless a result names it, is strong in At. In our r²SCAN tests it raised four astatides' formation energies by 0.2 eV per At atom, lowered KAtF₄'s by as much, and narrowed the astatides' gaps by up to 0.9 eV.", "The gap in r²SCAN+rVV10 is typically 20 to 30% too narrow, by our tests.", "With spin–orbit coupling a gap in r²SCAN+rVV10 is usually too narrow, so it needn't be nearer the real one than the gap without."], "caution": "Some of these results are doubtful; see the notes after them.", "values": {"sites": {"Fr": {"Vzz_1e21_V_per_m2": 5.58, "asymmetry": 0.67}, "Li": {"Vzz_1e21_V_per_m2": -0.045, "asymmetry": 0.81, "Vzz_axis": "at 33° to its shortest bond (to At)", "isotope": "7Li", "quadrupole_coupling_size_MHz": 0.044, "highest_NQR_line_MHz": 0.024}, "At1": {"Vzz_1e21_V_per_m2": 6.19, "asymmetry": 0.38}, "At2": {"Vzz_1e21_V_per_m2": -10.8, "asymmetry": 0.7}}}, "structure": {"cell": {"a": 11.087, "b": 13.389, "c": 6.653}, "sites": [["Fr", "4c", 0, 0.1709, 0.25], ["Li", "8e", 0.3441, 0, 0], ["At", "4c", 0, 0.6176, 0.25], ["At", "8g", 0.2084, 0.8775, 0.25]], "relaxed_in": "r²SCAN+rVV10", "starting_structure": "a guess, made by putting other elements into another crystal's structure, with its cell estimated from like compounds, by learned potentials and a fit to DFT's volumes"}, "ground_state": {"method": "r²SCAN+rVV10", "program": "dft", "energy_above_hull_meV_per_atom": 0, "magnetic_order": "none"}, "notes_on_the_results": {"notes": ["Where the asymmetry is near 1, Vzz's sign and axis say little."]}, "run_times": {"this_property": ["r²SCAN+rVV10 single point with electric field gradients (12 atoms, 90 k-points): 64 s on 4 vCPUs (Intel Xeon)."]}}